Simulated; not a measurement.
{"formula": "NaZnCrF6", "space_group": "P-31c", "property": "refractive index and optical absorption", "method": {"name": "r²SCAN+U by independent particles, moved to HSE06's gap, without excitons, local fields, phonons or spin–orbit coupling", "program": "dft", "known_error": "We have no test on magnets, and in our tests on 54 other crystals with direct gaps over 1.2 eV, it missed the refractive index measured below the gap by 3% on average."}, "notes": ["In a magnet one shift for all transitions is crude, and those within an ion's own shell, which colour many such crystals, are missing.", "The onsets share the error of HSE06's gap. In our tests on 44 magnetic insulators of 3d metals, HSE06 missed the measured gap, mostly an edge of absorption, by 0.7 eV on average, and was usually too wide.", "Coordinates of k are in the reciprocal axes of the conventional cell.", "The remaining notes are on the crystal's structure and ground state.", "In our tests on five chlorides and bromides, the gap in r²SCAN with a U was up to 1.5 eV too narrow. We have tested no fluoride, whose gap may be several eV too narrow.", "r²SCAN+U can choose the wrong magnetic order, or give one to a crystal that really has none."], "caution": "The crystal's structure or ground state is in some doubt; see the notes after the results.", "structure": {"cell": {"a": 5.219, "c": 9.598}, "sites": [["Na", "2b", 0, 0, 0], ["Zn", "2c", "1/3", "2/3", 0.25], ["Cr", "2d", "2/3", "1/3", 0.25], ["F", "12i", 0.017, 0.3687, 0.6407]], "relaxed_in": "r²SCAN+U (U = 1 eV on Cr)", "starting_structure": "a calculated one from the Alexandria database"}, "values": {"refractive_index_at_long_wavelengths": 1.47, "electronic_permittivity": 2.15, "refractive_index_at_589_nm": 1.48, "refractive_index_at_589_nm_by_polarisation": {"across c": 1.49, "along c": 1.45}, "birefringence_at_long_wavelengths": 0.034, "birefringence_at_589_nm": 0.036, "abbe_number": 74, "onset_of_direct_absorption_at_1_per_μm_eV": 6.09, "onset_above_band_gap_eV": 0.08, "onset_of_direct_absorption_at_10_per_μm_eV": 7.62, "direct_absorption_at_589_nm_per_μm": 0, "efficiency_of_an_ideal_solar_cell_0.5_μm_thick_by_direct_absorption_percent": 0.0}, "ground_state": {"method": "r²SCAN+U", "program": "dft", "energy_above_hull_meV_per_atom": 3, "magnetic_order": "ferromagnetic", "kind_of_order_is_decided_in_this_method": false}, "notes_on_the_results": {"notes": ["Every transition is moved up by 1.78 eV, which makes the least direct gap 6.01 eV, as in HSE06. That is also its band gap.", "The transition across r²SCAN+U's least direct gap, at a point near k = (0.47, 0.05, 0.26), is forbidden or nearly so: its Kane energy 2|p|²/m is under 0.01 eV. The first transition at that point whose mean Kane energy is 1 eV or more lies 2.96 eV higher.", "The polarisations' onsets lie close together: their spread, from where one reaches 1 per μm to where all do, is 0.02 eV.", "Up to 13 eV, the mean ε₂, smoothed by 0.1 eV, has 5 peaks, of which the lowest in energy and the most prominent are 0.23 at 7.7 eV, 2.6 at 9.1 eV, 2.7 at 9.5 eV and 3.0 at 10.8 eV.", "The remaining notes are on the crystal's structure and ground state.", "The magnetic order is undecided, since the lowest states are too close to rank with confidence."]}, "run_times": {"this_property": ["HSE06 single point with band energies (18 atoms, 32 k-points, bands at 5 k-points, spin-polarised): 31 s on 16 vCPUs (AMD EPYC).", "r²SCAN+U single point with independent-particle optics (18 atoms, 192 k-points, 141 bands, k·p interpolation between the k-points, spin-polarised): 39 s on 16 vCPUs (AMD EPYC).", "r²SCAN+U single point with independent-particle optics (18 atoms, 192 k-points, 1 k-point for the optics, 41 empty bands, spin-polarised): 32 s on 16 vCPUs (Intel Xeon).", "Together these used 27 vCPU-minutes."]}}